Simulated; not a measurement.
{"formula": "CaMg2AgAu4", "space_group": "R-3m", "property": "Mössbauer parameters", "of": {"nucleus": "197Au"}, "method": {"name": "r²SCAN", "program": "dft", "known_error": "Those of linear gold(I) were 11 to 38% too small, and those of square-planar gold(III) up to 1.9 mm/s off, most of all where the measured one is near zero."}, "notes": ["Spin–orbit coupling is left out, which can move the gradients at and beside Au. In our tests it moved some heavy elements' by next to nothing, and Bi's in Bi₂Se₃ by over half.", "The line was fitted to shifts from −1.47 to +2.45 mm/s, so one outside that range may be further off."], "structure": {"cell": {"a": 4.626, "c": 25.558}, "sites": [["Ca", "3a", 0, 0, 0], ["Mg", "6c", 0, 0, 0.2384], ["Ag", "3b", 0, 0, 0.5], ["Au", "6c", 0, 0, 0.1226], ["Au", "6c", 0, 0, 0.3921]], "relaxed_in": "r²SCAN", "starting_structure": "a calculated one from the Alexandria database"}, "values": {"sites": {"Au1": {"isomer_shift_mm_per_s": null, "quadrupole_splitting_mm_per_s": 0.92, "Vzz_1e21_V_per_m2": 8.69, "asymmetry": 0, "Vzz_axis": "along c (towards a neighbouring Mg)"}, "Au2": {"isomer_shift_mm_per_s": null, "quadrupole_splitting_mm_per_s": -0.58, "Vzz_1e21_V_per_m2": -5.47, "asymmetry": 0, "Vzz_axis": "along c (towards a neighbouring Ag)"}}}, "ground_state": {"method": "r²SCAN", "program": "dft", "energy_above_hull_meV_per_atom": 91, "magnetic_order": "none"}, "notes_on_the_results": {"notes": ["The parameters are for atoms at rest. Velocities are for the γ ray of 77.3 keV. The splitting has the sign of eQVzz, for the ground level's tabulated quadrupole moment Q of +547 mb (Stone, IAEA, INDC(NDS)-0833, 2021). A site's number counts its element's sites in the structure's order.", "At Au1 the isomer shift comes out as +3.87 mm/s.", "At Au2 the isomer shift comes out as +5.50 mm/s.", "By Löwdin's projections in the DFT code, Au1's d orbitals hold 9.81 electrons, and dxy + dx²−y² − (dxz + dyz)/2 − dz² is +0.01, with z along the axis of Vzz; Au2's d orbitals hold 9.78 electrons, and dxy + dx²−y² − (dxz + dyz)/2 − dz² is −0.01, with z along the axis of Vzz. These counts move charge from anions to cations, so they compare only between sites with like neighbours, and to about 0.03 electron. A positive imbalance makes Vzz more positive, but uneven p orbitals, which aren't counted, often outweigh it.", "The isomer shift is against a source in Pt, from the density at the nucleus by a straight line that is fitted to the measured shifts of 12 sites. It misses those by nearly a fifth of their range, so the shift isn't given as a value."]}, "run_times": {"this_property": ["r²SCAN single point with electric field gradients (8 atoms, 2,916 k-points): 2.4 min on 4 vCPUs (Intel Xeon).", "r²SCAN single point with electric field gradients on a coarser k-mesh as a check (8 atoms, 1,372 k-points): 39 s on 4 vCPUs (Intel Xeon).", "r²SCAN single point (8 atoms, 578 k-points): 23 s on 4 vCPUs (AMD EPYC).", "Together these used 14 vCPU-minutes."]}}